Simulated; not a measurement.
{"formula": "CaBe(PO4)F", "space_group": "P2_1/c", "property": "lattice thermal conductivity", "of": {"temperature_K": 300}, "method": {"name": "the phonons' Boltzmann equation with three-phonon, four-phonon and isotope scattering, and wave-like tunnelling between branches, on forces from r²SCAN", "program": "The DFT code, phono3py 4.13 and FourPhonon 1.3, with our own scripts for the force constants", "known_error": "In our test of r²SCAN near 300 K on 44 crystals that are bonded in three dimensions, it lay typically 13% above single crystals' measured values and 50% above polycrystals', and one in ten was off by a factor of 2."}, "notes": ["The crystal is taken as perfectly ordered, and any mixing of its elements on one kind of site, as in a solid solution, would usually lower the conductivity, and greatly if their masses differ widely.", "The conductivity is a mean over directions, for the perfect lattice as it is at 0 K, whether or not that survives to this temperature.", "The force constants were fitted to the forces in 70 randomly displaced supercells, with Born charges found by perturbation theory with r²SCAN.", "The strongest bonds set the cubic forces' share, which says little of a loosely held atom.", "The carriers' medians are weighted by the heat that each mode carries, and that of the free path needn't be the product of the other two. These medians follow whichever modes still carry the heat, so more scattering can raise them.", "Branches are counted from the lowest at each wavevector.", "The phonons' mesh has 135 wavevectors, and a listed mode's share of the heat is that of all its equivalent wavevectors together. The modes nearest Γ also stand for the longer waves that the mesh misses, so their shares, and those of the lowest frequencies, depend on the mesh.", "Tunnelling between branches is in the conductivity, and is left out of the shares of the heat and of the medians.", "An element's sites are numbered in the order in which the structure lists them.", "Wavevectors q are in the reciprocal axes of the conventional cell.", "The remaining notes are on the crystal's structure and ground state.", "The gap in r²SCAN is typically 20 to 30% too narrow, by our tests."], "structure": {"cell": {"a": 4.741, "b": 7.668, "c": 9.728, "beta": 91.18}, "sites": [["Ca", "4e", 0.0041, 0.1113, 0.1704], ["Be", "4e", 0.4552, 0.0864, 0.6618], ["P", "4e", 0.4757, 0.7293, 0.5813], ["O", "4e", 0.2464, 0.601, 0.5395], ["O", "4e", 0.3179, 0.1546, 0.8067], ["O", "4e", 0.3394, 0.6079, 0.1464], ["O", "4e", 0.348, 0.2178, 0.5434], ["F", "4e", 0.2158, 0.5937, 0.8255]], "relaxed_in": "r²SCAN", "starting_structure": "a calculated one from the Materials Project"}, "values": {"conductivity_W_per_m_K": 3.9, "conductivity_by_axis_W_per_m_K": {"a": 3.1, "b": 4.3, "c": 4.4}, "isotopically_pure_conductivity_W_per_m_K": 3.9, "conductivity_in_100_nm_grains_W_per_m_K": 3.2, "conductivity_by_axis_within_one_100_nm_grain_W_per_m_K": {"a": 2.4, "b": 3.4, "c": 3.7}, "frequency_below_which_heat_is_carried_in_100_nm_grains_cm-1": {"50%": 95, "90%": 379}, "percent_of_heat_by_the_lowest_three_branches_in_100_nm_grains": 56, "lattice_thermal_diffusivity_mm2_per_s": 1.6, "isochoric_heat_capacity_MJ_per_m3_K": 2.4, "heat_carriers": {"median_free_path_nm": 17, "median_speed_km_per_s": 3.7, "median_lifetime_ps": 4.5, "percent_of_heat_capacity_that_carries_half_the_heat": 0.91}, "frequency_below_which_heat_is_carried_cm-1": {"50%": 81, "90%": 278}, "percent_of_heat_by_frequency_cm-1": {"0 to 50": 15, "50 to 100": 48, "100 to 150": 14, "150 to 200": 8, "200 to 250": 4, "250 to 300": 2, "300 to 350": 1, "350 to 400": 1, "400 to 450": 1, "450 to 500": 2, "over 500": 4}, "percent_of_heat_by_branch": {"1": 23, "2": 27, "3": 14, "4": 3, "5": 2, "6": 2, "7 to 96": 29}, "modes_that_carry_the_most_heat": [{"branch": 2, "at": "q = (0, 1/5, 0)", "equivalent_wavevectors": 2, "frequency_cm-1": 42, "speed_km_per_s": 4.7, "lifetime_ps": 24, "percent_of_heat": 4.5}, {"branch": 3, "at": "q = (1/9, 0, 0)", "equivalent_wavevectors": 2, "frequency_cm-1": 50, "speed_km_per_s": 6.4, "lifetime_ps": 13, "percent_of_heat": 3.9}, {"branch": 1, "at": "q = (1/9, 1/5, 0)", "equivalent_wavevectors": 4, "frequency_cm-1": 46, "speed_km_per_s": 3.8, "lifetime_ps": 18, "percent_of_heat": 3.8}, {"branch": 2, "at": "q = (0, 0, 1/3)", "equivalent_wavevectors": 2, "frequency_cm-1": 55, "speed_km_per_s": 4.5, "lifetime_ps": 14, "percent_of_heat": 3.6}, {"branch": 3, "at": "q = (0, 1/5, 0)", "equivalent_wavevectors": 2, "frequency_cm-1": 67, "speed_km_per_s": 7.4, "lifetime_ps": 7.8, "percent_of_heat": 3.6}, {"branch": 2, "at": "q = (1/9, 1/5, 0)", "equivalent_wavevectors": 4, "frequency_cm-1": 52, "speed_km_per_s": 4.3, "lifetime_ps": 11, "percent_of_heat": 3.0}, {"branch": 3, "at": "q = (1/9, 1/5, 0)", "equivalent_wavevectors": 4, "frequency_cm-1": 81, "speed_km_per_s": 6.5, "lifetime_ps": 3.7, "percent_of_heat": 2.3}, {"branch": 2, "at": "q = (0, 1/5, 1/3)", "equivalent_wavevectors": 4, "frequency_cm-1": 65, "speed_km_per_s": 4.0, "lifetime_ps": 7.4, "percent_of_heat": 2.2}], "heat_capacity_weighted_anharmonic_linewidth_percent_of_frequency": 1.5, "cubic_forces_at_classical_thermal_displacements_percent_of_harmonic": 13, "four_phonon_percent_of_heat_carrying_phonons_scattering": 9, "tunnelling_percent_of_conductivity": 13}, "ground_state": {"method": "r²SCAN", "program": "dft", "energy_above_hull_meV_per_atom": 0, "magnetic_order": "none"}, "notes_on_the_results": {"notes": ["The conductivity would be 9% higher without four-phonon scattering, and unchanged in the relaxation-time approximation.", "Our own correction for the longest sound waves, which phono3py's mesh samples poorly, gives 15% of the conductivity.", "The grains' walls are taken to scatter every phonon. The conductivity in grains includes 0.52 W/(m K) of tunnelling, which was calculated again with the walls' scattering added to the modes' widths. The values by axis within one grain include tunnelling.", "Tunnelling isn't calculated again for the mean values without four-phonon scattering and with one isotope of each element, but is held at 0.52 W/(m K).", "By the fitted force constants, the lowest optical mode at Γ is 120 cm⁻¹, with 49% of its kinetic energy on Ca, 25% on F and 20% on O (11% on O3); and the lowest mode of the waves that double the cell, at q = (0, 0, 1/2), is 73 cm⁻¹, moving the atoms mostly along a, with 39% of its kinetic energy on O (10% on O1 and 10% on O3), 27% on Ca, 18% on P and 11% on F. A mode can be low because its atoms are heavy, so these shares needn't show which atom is held most loosely.", "A separate calculation of its harmonic spectrum, by frozen waves, found no imaginary mode at its own wavevectors."]}, "run_times": {"this_property": ["Drawing of randomly displaced supercells: 4 s on 4 vCPUs (Intel Xeon).", "r²SCAN single point, 74 runs: from 7 s (96 atoms, 3 k-points) to 35 s (160 atoms, 6 k-points) on 16 vCPUs (AMD EPYC), summing to 19 min.", "r²SCAN DFPT permittivity and Born charges with their ground state (32 atoms, 36 k-points, further k-points of its own for the field's response): 18 s on 16 vCPUs (AMD EPYC).", "phono3py and FourPhonon, phonon Boltzmann transport with three-phonon scattering and randomly sampled four-phonon processes, after a fit of force constants to given forces (32 atoms, 135 three-phonon q-points): 8.2 min on 16 vCPUs (AMD EPYC).", "Together these used 7.3 vCPU-hours."]}}